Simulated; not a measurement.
{"formula": "AlBO3", "space_group": "R-3c", "property": "refractive index and optical absorption", "method": {"name": "r²SCAN by independent particles, moved to HSE06's gap, without excitons, local fields, phonons or spin–orbit coupling", "program": "dft", "known_error": "In our tests on 54 crystals with direct gaps over 1.2 eV, it missed the refractive index measured below the gap by 3% on average, while Abbe numbers were about a quarter too high, and absorption near the edge was often only half the measured."}, "notes": ["The onsets share the error of HSE06's gap. In our tests on 19 crystals other than halides to which it gave over 6 eV, HSE06 missed the measured gap, mostly an edge of absorption, by 0.65 eV on average, and was usually too narrow.", "Coordinates of k are in the reciprocal axes of the conventional cell.", "The remaining notes are on the crystal's structure and ground state.", "The gap in r²SCAN is typically 20 to 30% too narrow, by our tests."], "values": {"refractive_index_at_long_wavelengths": 1.71, "electronic_permittivity": 2.92, "refractive_index_at_589_nm": 1.72, "refractive_index_at_589_nm_by_polarisation": {"across c": 1.74, "along c": 1.67}, "birefringence_at_long_wavelengths": 0.067, "birefringence_at_589_nm": 0.069, "abbe_number": 93, "onset_of_direct_absorption_at_1_per_μm_eV": 8.54, "onset_above_band_gap_eV": 0.59, "onset_of_direct_absorption_at_10_per_μm_eV": 9.23, "direct_absorption_at_589_nm_per_μm": 0, "efficiency_of_an_ideal_solar_cell_0.5_μm_thick_by_direct_absorption_percent": 0.0}, "structure": {"cell": {"a": 4.465, "c": 13.752}, "sites": [["Al", "6b", 0, 0, 0], ["B", "6a", 0, 0, 0.25], ["O", "18e", 0.3085, 0, 0.25]], "relaxed_in": "r²SCAN", "starting_structure": "a measured one from the Crystallography Open Database"}, "ground_state": {"method": "r²SCAN", "program": "dft", "energy_above_hull_meV_per_atom": 1, "magnetic_order": "none"}, "notes_on_the_results": {"notes": ["Every transition is moved up by 1.10 eV, which makes the least direct gap 8.06 eV, as in HSE06. The band gap in HSE06 is 7.94 eV, and without phonons nothing is absorbed between the two.", "The transition across r²SCAN's least direct gap, at a point near k = (0.03, 0, 0.43), is weak: its Kane energy 2|p|²/m is 0.20 eV, as a mean over polarisations (0.31 across c and 0.00 along c). The first transition at that point whose mean Kane energy is 1 eV or more lies 1.00 eV higher.", "Direct absorption that is under 1 per μm, but can still matter in a thick piece, begins at the least direct gap of 8.06 eV.", "Some polarisation reaches 1 per μm at 8.53 eV, and at 8.64 eV all of them do, a spread of 0.11 eV. By axis, it is first reached at 8.53 eV across c and 8.64 eV along c.", "Up to 15 eV, the mean ε₂, smoothed, has peaks of 3.1 at 10.3 eV and 3.4 at 11.1 eV."]}, "run_times": {"this_property": ["HSE06 single point with band energies (10 atoms, 108 k-points, bands at 2 k-points): 11 s on 16 vCPUs (AMD EPYC).", "r²SCAN single point with independent-particle optics, 2 runs (10 atoms, 200 k-points): 3 s (1 k-point for the optics, 18 empty bands) and 33 s (25 empty bands) on 4 vCPUs (AMD EPYC).", "Together these used 5.3 vCPU-minutes."]}}